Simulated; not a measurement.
{"formula": "Ca2Hf7O16", "space_group": "R-3", "property": "point defect", "of": {"defect": "La on Ca's site"}, "method": {"name": "r²SCAN supercell at one k-point, searched from several starting structures in PBEsol, corrected for its size, and set against HSE06's band edges", "program": "VASP 6.6.1, with our DFT code for the band edges and the permittivity, and pydefect 0.10.1 for the correction"}, "notes": ["Charges from +1 to −1 were calculated, in a supercell of 75 atoms whose images lie 9.5 Å apart. There, at one mean-value k-point, away from Γ, VASP relaxed eleven defect structures with PBEsol, and then, with r²SCAN, the best at each charge that the defect held. A relaxation stops, often at its first step in the second functional, once it is predicted to gain under 4 meV more in the first or 8 meV in the second, and that gain is counted. One that runs out of steps may have up to 50 meV left. The size correction (after Kumagai and Oba) uses a static permittivity of 18.3 to 18.9 by axis.", "Where La has a partly filled d or f shell, its levels are less sure, since r²SCAN misplaces such a shell.", "This La has its usual valence at a charge of +1, so at −1 the last electrons may be trapped on the host's atoms beside it. Only the nearest neighbours are listed, so longer bonds may be left out. HSE06 often makes so wide a gap too narrow, by a few tenths of an eV or, in the widest, by over 2 eV, so levels may lie further from one edge or both than is given, and one just inside the true gap may be missed. The edges' error also passes into the formation energies of charged states, and of those with a shallow or localised carrier.", "The remaining notes are on the crystal's structure and ground state.", "The gap in r²SCAN is typically 20 to 30% too narrow, by our tests."], "caution": "Some of these results are doubtful; see the notes after them.", "values": {"host_band_gap_eV": 5.98, "stable_charges": null, "transition_levels": [{"charges": "+1/0", "above_valence_band_eV": null, "below_conduction_band_eV": null}], "formation_energy_with_fermi_level_at_valence_band_top_eV": {"+1": -4.48, "0": null}, "formation_energy_with_fermi_level_in_mid_gap_eV": -1.49, "growth_for_these_energies": {"favours_the_defect": "most", "chemical_potentials_from_elements_at_0_K_eV": {"La": -1.25, "Ca": -1.19}, "in_equilibrium_with": ["solid HfO₂ from the Materials Project", "solid CaHfO₃ from the Materials Project", "solid Hf₆O (structure by analogy)", "solid La₂Hf₂O₇ from the Materials Project"]}}, "structure": {"cell": {"a": 6.327, "c": 26.355}, "sites": [["Ca", "6c", 0, 0, 0.3333], ["Hf", "3a", 0, 0, 0], ["Hf", "18f", 0.0016, 0.3725, 0.8859], ["O", "6c", 0, 0, 0.238], ["O", "6c", 0, 0, 0.4263], ["O", "18f", 0.0076, 0.2882, 0.9596], ["O", "18f", 0.0135, 0.2876, 0.1361]], "relaxed_in": "r²SCAN", "starting_structure": "a calculated one from the Materials Project"}, "ground_state": {"method": "r²SCAN", "program": "our DFT code", "energy_above_hull_meV_per_atom": 3, "magnetic_order": "none"}, "notes_on_the_results": {"notes": ["Aligned by the mean electrostatic potential, HSE06's valence-band top lies 0.70 eV below r²SCAN's, and its conduction-band bottom 0.42 eV above r²SCAN's, whose gap is 4.86 eV with the supercell's settings. These values leave out spin–orbit coupling, which hardly changes the ground state's gap. Unless it is said below, a deep level stays put while those edges move, so its depth changes by that edge's shift.", "The level (+1/0) isn't settled: at a charge of 0, the search for a trapped electron found only one that has at most a quarter of its orbital on any one atom, and whose depth this method can't give.", "At a charge of +1, it has 8 O at 2.48 to 2.54 Å, where Ca had 8 O at 2.45 to 2.55 Å. At a charge of −1, it has 8 O at 2.46 to 2.54 Å, where Ca had 8 O at 2.45 to 2.55 Å.", "These energies put the crystal 3 meV per atom above its competing phases of other formulas, which is within the functional's error, so it is taken as level with them, which narrows the chemical potentials' range or fixes them.", "These further numbers aren't settled. A state at a charge of 0 isn't counted, since a carrier might trap itself more deeply. If it is counted, then by r²SCAN's own states, at +1, 0 and −1, the metastable (+1/0) lies 1.16 eV below the conduction-band bottom. At a charge of 0 the search for a trapped electron found one that is bound by 1.26 eV, but only 13% of it lies on its leading atom. The distortion that traps the electron costs 1.22 eV, so that its light would peak at 3.50 eV.", "At a charge of −1, but for the move of the conduction-band bottom to HSE06's, electrons are bound hardly more deeply than in the perfect crystal, if at all, and may lie on the host. So that charge isn't counted. Whether a charge more negative than 0 is stable isn't known, since that turns on an energy that this method can't give.", "These numbers aren't settled, and are only for information. The charges that came out stable are +1 and −1. With the Fermi level at the valence-band top, the formation energy came out at 1.44 eV or less at a charge of 0 and 4.78 eV at −1. A bound isn't a run's energy, but that of the next charge with a weakly bound carrier added. Counted from the valence-band top, the runs put the level (+1/−1) at 4.63 eV.", "O₂ is taken as no richer than at 1000 K and 1 bar, and all else is at 0 K. With the Fermi level less than 4.48 eV above the valence-band top its energy is below zero, so it would form until it had pushed the Fermi level back."], "on_the_method": {"known_error": "Twenty donors' levels were 0.15 eV from measured ones on average, but the seven deeper than 0.1 eV were 0.4 off and the worst 1.4; formation energies were 0.5 eV off for Schottky and Frenkel pairs, nearly all in halides, and a like calculation of neutral oxygen vacancies was 0.8 eV off."}}, "run_times": {"this_property": ["Our DFT code, r²SCAN single point (25 atoms, 32 k-points): 12 s on 4 vCPUs (Intel Xeon 6975P-C).", "Our DFT code, HSE06 single point with band energies (25 atoms, 25 k-points, bands at 2 k-points): 86 s on 16 vCPUs (AMD EPYC).", "Our DFT code, r²SCAN single point with band energies (25 atoms, 81 k-points, bands at 4 k-points): 24 s on 4 vCPUs (Intel Xeon 6975P-C).", "Our DFT code, r²SCAN DFPT Γ-point phonons, permittivity and Born charges with their ground state (25 atoms, 32 k-points, further k-points of its own for the field's response): 3.0 min on 4 vCPUs (AMD EPYC 9R45).", "pydefect, finite-size charge corrections, 15 runs: 2 to 3 s each on 4 vCPUs (AMD EPYC), summing to 37 s.", "Its runs, timed or not, include those on the perfect crystal, and any on an element, but not those behind its hull of competing phases."]}}